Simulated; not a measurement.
{"formula": "CuMn2Br6", "space_group": "Ibam", "property": "electric field gradients and quadrupole couplings", "method": {"name": "r²SCAN+U+rVV10 (U = 1.7 eV on Mn)", "program": "dft", "known_error": "In our tests on 74 crystals, none a known magnet or with a U, 83 quadrupole couplings lay typically 10% from the measured ones, but small ones can be far off, and in four salts with nearly degenerate d orbitals Fe's Mössbauer splittings were mostly 1.6 to 3 times too large."}, "notes": ["The gradients are for atoms at rest. Vzz is the tensor's principal value of largest size. A coupling is the size of eQVzz/h, for the isotope's tabulated quadrupole moment Q (Stone, IAEA, INDC(NDS)-0833, 2021). A site's number counts its element's sites in the structure's order.", "The gradients are those of the magnetic state, whose order, uneven filling of the orbitals or slight distortion can give a site a gradient or an asymmetry that the structure's symmetry forbids. Where it makes a site's atoms differ, the largest is given. An NQR line leaves out the hyperfine field of that order, which would split it.", "The remaining notes are on the crystal's structure and ground state.", "r²SCAN binds monovalent Cu in halides too weakly against divalent Cu and the metal, by 0.3 to 0.5 eV for each Cu atom in our tests against measurement. So it makes the real CuCl, CuBr and CuI unstable, and halides with less Cu too stable.", "r²SCAN+U+rVV10 can choose the wrong magnetic order, or give one to a crystal that really has none."], "caution": "Some of these results are doubtful; see the notes after them.", "values": {"sites": {"Cu": {"Vzz_1e21_V_per_m2": -12.2, "asymmetry": 0.01, "Vzz_axis": "along c", "isotope": "63Cu", "quadrupole_coupling_size_MHz": 64.7, "highest_NQR_line_MHz": 32.4}, "Mn": {"Vzz_1e21_V_per_m2": 2.12, "asymmetry": 0.42, "isotope": "55Mn", "quadrupole_coupling_size_MHz": 16.9, "highest_NQR_line_MHz": 4.92}, "Br1": {"Vzz_1e21_V_per_m2": -20.1, "asymmetry": 0.44, "isotope": "79Br", "quadrupole_coupling_size_MHz": 150, "highest_NQR_line_MHz": 77.2}, "Br2": {"Vzz_1e21_V_per_m2": 24.5, "asymmetry": 0.99, "isotope": "79Br", "quadrupole_coupling_size_MHz": 183, "highest_NQR_line_MHz": 105}}}, "structure": {"cell": {"a": 6.631, "b": 13.614, "c": 11.873}, "sites": [["Cu", "4a", 0, 0, 0.25], ["Mn", "8j", 0.0857, 0.1796, 0], ["Br", "8j", 0.2138, 0.355, 0], ["Br", "16k", 0.2434, 0.1117, 0.1753]], "relaxed_in": "r²SCAN+U+rVV10 (U = 1.7 eV on Mn)", "starting_structure": "a calculated one from the Alexandria database"}, "ground_state": {"method": "r²SCAN+U+rVV10", "program": "dft", "energy_above_hull_meV_per_atom": 106, "magnetic_order": "antiferromagnetic"}, "notes_on_the_results": {"notes": ["By Löwdin's projections, Cu's d orbitals hold 9.51 electrons, and dxy + dx²−y² − (dxz + dyz)/2 − dz² is −0.44, with z along the axis of Vzz. These counts move charge from anions to cations, so they compare only between sites with like neighbours, and to about 0.03 electron. A positive imbalance makes Vzz more positive, but uneven p orbitals, which aren't counted, often outweigh it.", "Where the asymmetry is near 1, Vzz's sign and axis say little.", "The remaining notes are on the crystal's structure and ground state.", "The crystal's relaxation moved far from the starting structure.", "The crystal's relaxation began in space group C2/c with 18 atoms in the primitive cell, and ended within 0.03 Å of the higher symmetry of space group Ibam.", "The crystal has moments on Cu, which has no U, and in our tests on such compounds the gap in r²SCAN+U+rVV10 was typically a third of HSE06's."]}, "run_times": {"this_property": ["r²SCAN+U+rVV10 single point with electric field gradients (36 atoms, 40 k-points, spin-polarised): 2.5 min on 16 vCPUs (Intel Xeon).", "r²SCAN+U+rVV10 single point (36 atoms, 40 k-points, spin-polarised): 3.5 min on 16 vCPUs (Intel Xeon).", "Together these used 95 vCPU-minutes."]}}